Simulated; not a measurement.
{"formula": "Ba6RhSe2Br3", "space_group": "C2/m", "property": "orbital make-up of the electronic states", "method": {"name": "r²SCAN+rVV10, with Löwdin's projections of the states", "program": "our DFT code", "known_error": "In our tests on 61 crystals, our DFT code and VASP agreed within 0.05 eV on a centre and 1 point on a share nine times in ten, but another choice of orbitals often changes a share by 10 to 60% of itself, and typically moves a centre by 0.1 eV, or by 0.3 for an early metal's d and 0.7 for a metal's p."}, "notes": ["Our DFT code projects the states on free atoms' orbitals, made orthogonal by Löwdin's method, and our own script averages over energy, so counts and shares are approximate.", "The remaining notes are on the crystal's structure and ground state.", "r²SCAN+rVV10 can give a metal moments that are too large, or that the real one lacks, and can choose the wrong order."], "structure": {"cell": {"a": 8.158, "b": 13.91, "c": 8.133, "beta": 109.93}, "sites": [["Ba", "4i", 0.2437, 0, 0.7653], ["Ba", "8j", 0.2269, 0.1544, 0.2179], ["Rh", "2a", 0, 0, 0], ["Se", "4g", 0, 0.3338, 0], ["Br", "2d", 0, 0.5, 0.5], ["Br", "4h", 0, 0.1801, 0.5]], "relaxed_in": "r²SCAN+rVV10", "starting_structure": "a calculated one from the Alexandria database"}, "values": {"filled_shells": null, "shares_at_the_fermi_level_percent": null}, "ground_state": {"method": "r²SCAN+rVV10", "program": "our DFT code", "energy_above_hull_meV_per_atom": 18, "magnetic_order": "ferromagnetic"}, "notes_on_the_results": {"notes": ["A run for this analysis departs from the ground state's: a moment differs by 1.33 μB. So one of the two isn't converged, or they are in different states. For that reason its figures, which follow, don't count as the crystal's values. Filled states per atom, of the shells that this analysis covers, with their centre, and in brackets their mean energies around the 10% and the 90% mark: Ba 5p, 5.9 electrons at −14.78 eV (−15.17 to −14.35); Rh 4d, 9.1 electrons at −2.24 eV (−2.48 to −2.01); Se 4p, 5.4 electrons at −3.84 eV (−4.17 to −3.66); Br 4p, 5.8 electrons at −6.07 eV (−6.35 to −5.82). Energies are from the Fermi level, and states are counted down to −12 eV, or −17 for Ba 5p, Se 4p and Br 4p. A shell may have gaps between its marks, and a little weight in a distant band can pull either one far out.", "A run for this analysis departs from the ground state's: a moment differs by 1.33 μB. So one of the two isn't converged, or they are in different states. For that reason its figures, which follow, don't count as the crystal's values. States at the Fermi level, per eV and per atom of each element: Ba 5d 0.981, Rh 4d 0.326, Se 4p 0.063 and Br 4p 0.034. So the states there are 77% Ba 5d, 4% Rh 4d, 2% Se 4p, 1% Br 4p and 15% in other orbitals. The d shell of Ba is wide enough to take in part of its neighbours' states, so its share can be too high. All the states, of both spins, per eV and atom: 0.634 at the Fermi level. Below it they average 0.553 over 0.3 eV and 0.111 over 1.5 eV, and above it 0.923 and 0.751. Within 1.5 eV of the Fermi level, and averaged over about 0.1 eV, that density is highest (1.01) at +0.20 eV. Unaveraged, it is under 0.002, as in a gap or a very light band, from about −1.63 to −0.33 eV."]}, "run_times": {"this_property": ["Our DFT code, r²SCAN+rVV10 single point with density of states, 4 runs (12 atoms, 900-point k-mesh for the density of states, spin-polarised): from 5.3 min (180 k-points) to 12 min (448 k-points) on 16 vCPUs (Intel Xeon), summing to 35 min.", "Of these, the runs added for the analysis of the shells (methods run: r²SCAN+rVV10) used 4.8 vCPU-hours.", "Of these, the runs added for the analysis of the Fermi level (methods run: r²SCAN+rVV10) used 4.5 vCPU-hours.", "A calculation may also rest on runs that weren't added for it."]}}